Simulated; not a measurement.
{"formula": "Cs4(O2)6Cl", "space_group": "Im-3", "property": "electric field gradients and quadrupole couplings", "method": {"name": "r²SCAN", "program": "dft", "known_error": "In our tests on 74 crystals, none a known magnet or with a U, 83 quadrupole couplings lay typically 10% from the measured ones, but small ones can be far off, and in four salts with nearly degenerate d orbitals Fe's Mössbauer splittings were mostly 1.6 to 3 times too large."}, "notes": ["The gradients are for atoms at rest. Vzz is the tensor's principal value of largest size. A coupling is the size of eQVzz/h, for the isotope's tabulated quadrupole moment Q (Stone, IAEA, INDC(NDS)-0833, 2021).", "The gradients are those of the magnetic state, whose order, uneven filling of the orbitals or slight distortion can give a site a gradient or an asymmetry that the structure's symmetry forbids. Where it makes a site's atoms differ, the largest is given. An NQR line leaves out the hyperfine field of that order, which would split it.", "The remaining notes are on the crystal's structure and ground state.", "r²SCAN can choose the wrong magnetic order, or give one to a crystal that really has none."], "caution": "Some of these results are doubtful; see the notes after them.", "structure": {"cell": {"a": 9.151}, "sites": [["Cs", "8c", 0.25, 0.25, 0.25], ["Cl", "2a", 0, 0, 0], ["O", "24g", 0, 0.1113, 0.4311]], "relaxed_in": "r²SCAN", "starting_structure": "a calculated one from the Alexandria database"}, "values": {"sites": {"Cs": {"Vzz_1e21_V_per_m2": 4.33, "asymmetry": 0.0, "isotope": "133Cs", "quadrupole_coupling_size_MHz": 0.359, "highest_NQR_line_MHz": 0.077}, "Cl": {"Vzz_1e21_V_per_m2": 0.0}, "O": {"Vzz_1e21_V_per_m2": 18.3, "asymmetry": 0.81, "Vzz_axis": "along ⟨100⟩ (towards a neighbouring O)", "isotope": "17O", "quadrupole_coupling_size_MHz": 11.3, "highest_NQR_line_MHz": 3.09}}}, "ground_state": {"method": "r²SCAN", "program": "dft", "energy_above_hull_meV_per_atom": 56, "magnetic_order": "ferromagnetic", "kind_of_order_is_decided_in_this_method": false}, "notes_on_the_results": {"notes": ["By Löwdin's projections, O's p orbital along the axis of Vzz holds 1.13 electrons, and the two across it 1.59 each on average. These counts move charge from anions to cations, so they compare only between sites with like neighbours, and to about 0.03 electron. In our tests such counts followed large changes of a gradient, but not always those of about 10%.", "Where the asymmetry is near 1, Vzz's sign and axis say little.", "The remaining notes are on the crystal's structure and ground state.", "The magnetic order is undecided, since the lowest states are too close to rank with confidence.", "Where a spin is spread over several atoms, as here, the gap in r²SCAN was typically about half of HSE06's in our tests."]}, "run_times": {"this_property": ["r²SCAN single point with electric field gradients (17 atoms, 108 k-points, spin-polarised): 48 s on 4 vCPUs (Intel Xeon).", "r²SCAN single point (17 atoms, 108 k-points, spin-polarised): 50 s on 4 vCPUs (Intel Xeon).", "Together these used 6.5 vCPU-minutes."]}}